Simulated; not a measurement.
{"formula": "CdSiSb2", "space_group": "I-42d", "property": "point defect", "of": {"defect": "P on Si's site"}, "method": {"name": "DD-RSH-CAM supercell at one k-point, with the atoms held where r²SCAN+rVV10 left them after a search in PBEsol, and corrected for its size", "program": "Our DFT code for the hybrid's energies, with VASP 6.6.1 for the search and the defect's orbitals, our DFT code for the band gap and the permittivities, and pydefect 0.10.1 for the correction", "known_error": "Seventeen donors' levels were 0.19 eV from measured ones on average, but the six deeper than 0.1 eV were 0.4 off and the worst 1.7. Those checks against measurement, and any on this hybrid's levels in the notes, took its energies from VASP, and weren't repeated with our DFT code's, which are used here."}, "notes": ["Charges from +1 to −3 were calculated, in a supercell of 48 atoms whose images lie 11.6 Å apart. There, at one mean-value k-point, away from Γ, VASP relaxed 20 defect structures with PBEsol, and then, with r²SCAN+rVV10, the best at each charge that the defect held. A relaxation stops, often at its first step in the second functional, once it is predicted to gain under 4 meV more in the first or 8 meV in the second, and that gain is counted. One that runs out of steps may have up to 50 meV left. The size correction (after Kumagai and Oba) uses a static permittivity of 16.0.", "Only the nearest neighbours are listed, so longer bonds may be left out.", "The remaining notes are on the crystal's structure and ground state.", "Without spin–orbit coupling, a narrow gap in r²SCAN+rVV10 of a compound of Sb, Te, Hg or Tl can be too wide as well as too narrow.", "With spin–orbit coupling a gap in r²SCAN+rVV10 is usually too narrow, so it needn't be nearer the real one than the gap without."], "values": {"host_band_gap_eV": 0.95, "stable_charges": [1, -1], "further_charges_may_be_stable": true, "transition_levels": [{"charges": "+1/-1", "above_valence_band_eV": 0.69, "below_conduction_band_eV": 0.26}]}, "structure": {"cell": {"a": 6.318, "c": 11.984}, "sites": [["Cd", "4a", 0, 0, 0], ["Si", "4b", 0, 0, 0.5], ["Sb", "8d", 0.2788, 0.25, 0.125]], "relaxed_in": "r²SCAN+rVV10", "starting_structure": "a calculated one from the Alexandria database"}, "ground_state": {"method": "r²SCAN+rVV10", "program": "our DFT code", "energy_above_hull_meV_per_atom": 79, "magnetic_order": "none"}, "notes_on_the_results": {"notes": ["VASP then ran DD-RSH-CAM on five of the defect's structures and on the perfect cell, with the atoms held. Those are the states that were stable in r²SCAN or might become so, and the hybrid hasn't tested any other charge. The valence-band top is the perfect cell's highest level, moved by r²SCAN's step from its k-point to the true top, and the gap of 0.9 eV is DD-RSH-CAM's by our DFT code. These values leave out spin–orbit coupling, which narrows the ground state's gap by 0.14 eV. DD-RSH-CAM's share of exact exchange falls from 100% at short range to 7% at long range, which is the inverse of the crystal's electronic permittivity, and is half way between at 0.4 Å. Our DFT code then ran each of VASP's DD-RSH-CAM supercells again, with its own PAW files, starting from VASP's spins, and sought no other spin. The hybrid's energies and forces, the potentials for its size corrections and the perfect cell's levels are all our DFT code's. VASP's runs give only the shapes and heights of the defect's orbitals, which decide whether a state counts, and the atoms' shares of the spin.", "As the Fermi level rises through the gap, the defect's charge goes from +1 to −1. (+1/−1) lies 0.69 eV above the valence-band top and 0.26 eV below the conduction-band bottom. It takes more than one electron at once, but there the charge 0 lies 0.04 eV higher, so near that a negative U isn't shown.", "Counting from the valence-band top, the study from r²SCAN+rVV10's energies, in HSE06's gap of 0.9 eV, has (+1/−1) at 0.65 eV. That puts (+1/−1) 0.28 eV below HSE06's conduction-band bottom.", "At a charge of +1, it has 4 Sb at 2.59 Å, where Si had 4 Sb at 2.59 Å. At a charge of −1, it has 3 Sb at 2.54 to 2.59 Å, where Si had 4 Sb at 2.59 Å (of which 1 Sb is now 3.81 Å away), and lies 1.6 Å off the site."]}, "run_times": {"this_property": ["Our DFT code, r²SCAN DFPT permittivity and Born charges with their ground state (8 atoms, 200 k-points, further k-points of its own for the field's response): 52 s on 16 vCPUs (AMD EPYC).", "Our DFT code, RPA@r²SCAN dielectric matrix at one q-point with its ground state (8 atoms, 4 k-points, 998 empty bands, 150 eV screening cutoff): 30 s on 16 vCPUs (AMD EPYC).", "Our DFT code, DD-RSH-CAM single point (8 atoms, 75 k-points): 88 s on 16 vCPUs (AMD EPYC).", "Our DFT code, DD-RSH-CAM's screened stand-in single point with band energies (8 atoms, 75 k-points, bands at 2 k-points): 81 s on 16 vCPUs (AMD EPYC).", "Our DFT code, r²SCAN single point, 2 runs (8 atoms): 6 s (36 k-points) and 9 s (200 k-points) on 4 vCPUs (AMD EPYC).", "Our DFT code, r²SCAN single point with band energies, 2 runs (8 atoms, 5×5×5 k-mesh): 9 s (bands at 3 k-points) and 19 s (bands at 61 k-points) on 4 vCPUs (AMD EPYC).", "Our DFT code, HSE06 single point with band energies (8 atoms, 75 k-points, bands at 2 k-points): 62 s on 16 vCPUs (AMD EPYC).", "Our DFT code, r²SCAN single point with band energies (8 atoms, 75 k-points, bands at 4 k-points): 15 s on 4 vCPUs (Intel Xeon).", "Our DFT code, r²SCAN DFPT Γ-point phonons, permittivity and Born charges with their ground state (8 atoms, 200 k-points, further k-points of its own for the field's response): 1.9 min on 16 vCPUs (Intel Xeon).", "pydefect, finite-size charge corrections, 29 runs: 2 to 3 s each on 4 vCPUs, summing to 76 s.", "Our DFT code, DD-RSH-CAM single point of a supercell, 6 runs (48 atoms, 1 k-point): from 69 s to 4.4 min on 4 vCPUs (Intel Xeon), summing to 13 min.", "Its runs, timed or not, include those on the perfect crystal, and the semilocal search for the defect's structures."]}}